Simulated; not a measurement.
{"formula": "YNbRh2Bi2", "space_group": "Pmn2_1", "property": "phonon spectrum", "method": {"name": "harmonic phonons by finite displacements in r²SCAN", "program": "The DFT code for the forces and phonopy 4.13 for the interpolation, with our own scripts for the force constants and sums", "known_error": "In our tests of r²SCAN on insulators without moments, the highest optical frequency at Γ, without any longitudinal shift, was typically 1.3% from the measured one (91 crystals) and the entropy at 298 K 1.2% (62), with nine in ten within about 6 and 4%, but one soft polar mode was 30% too low."}, "notes": ["The force constants are from frozen waves at 8 distinct wavevectors, on a superlattice that is at least 9 Å across.", "The LO–TO splitting is from Born charges and ε∞ found by perturbation theory with r²SCAN.", "The optical frequencies at Γ are without the shift of the longitudinal modes.", "On a superlattice under 10 Å across the displacements may be off by 5% or more, since it has few of the long waves on which they rest.", "The sums over the modes are given whether or not the crystal survives to each temperature, and leave out anharmonicity and thermal expansion.", "An instability between the calculated wavevectors could be missed, as could a weak one to a uniform strain.", "The Debye temperature is that of a Debye spectrum with the same mean frequency, and can lie far from the usual one, which rests on the sound waves.", "The dispersion's lines are in the reciprocal axes of the conventional cell, and run from Γ up to the wave that doubles the primitive cell. A point with * is interpolated, which is least sure for the lowest branches, and can make a real mode imaginary. At ζ = 0 the longitudinal modes have their shift for that direction. On a superlattice under 10 Å across, a low mode with * can be off by half or more, as one was in our test of HfVGe.", "Wavevectors q are in the reciprocal axes of the conventional cell.", "The vibrations are calculated without spin–orbit coupling, which can shift them with such heavy atoms."], "caution": "The crystal's structure or ground state is in some doubt; see the notes after the results.", "structure": {"cell": {"a": 4.57, "b": 9.1, "c": 6.447}, "sites": [["Y", "2a", 0, 0.1251, 0], ["Nb", "2a", 0, 0.6208, 0.0246], ["Rh", "2a", 0, 0.3917, 0.2824], ["Rh", "2a", 0, 0.8485, 0.237], ["Bi", "2a", 0, 0.1264, 0.4957], ["Bi", "2a", 0, 0.6258, 0.535]], "relaxed_in": "r²SCAN", "starting_structure": "a calculated one from the Open Quantum Materials Database"}, "values": {"has_imaginary_modes": false, "highest_frequency_cm-1": 248, "optical_frequencies_at_gamma_cm-1": [65, 66, 74, 78, 79, 86, 89, 105, 108, 123, 127, 133, 135, 150, 151, 157, 158, 162, 165, 167, 176, 178, 178, 181, 184, 186, 190, 195, 195, 204, 204, 228, 235], "highest_longitudinal_frequency_at_gamma_cm-1": 248, "frequencies_at_zone_boundary_cm-1": {"q = (0, 1/2, 0)": [37, 39, 43, 44, 67, 75, 75, 81, 88, 91, 94, 95, 126, 127, 137, 141, 147, 154, 154, 160, 162, 163, 170, 175, 175, 179, 183, 184, 188, 193, 194, 196, 204, 205, 228, 248], "q = (0, 0, 1/2)": [51, 51, 52, 52, 79, 79, 80, 80, 99, 99, 112, 112, 126, 126, 139, 139, 141, 141, 152, 152, 159, 159, 170, 170, 172, 172, 179, 179, 194, 194, 195, 195, 214, 214, 233, 233], "q = (0, 1/2, 1/2)": [61, 61, 66, 66, 69, 69, 72, 72, 100, 100, 107, 107, 127, 127, 144, 144, 145, 145, 152, 152, 157, 157, 164, 164, 171, 171, 183, 183, 195, 195, 199, 199, 206, 206, 235, 235], "q = (1/2, 0, 0)": [67, 67, 74, 74, 77, 77, 80, 80, 82, 82, 103, 103, 122, 122, 143, 143, 145, 145, 151, 151, 169, 169, 175, 175, 181, 181, 186, 186, 190, 190, 203, 203, 207, 207, 219, 219], "q = (1/2, 1/2, 0)": [68, 68, 75, 75, 76, 76, 80, 80, 86, 86, 100, 100, 118, 118, 144, 144, 152, 152, 156, 156, 166, 166, 169, 169, 178, 178, 186, 186, 191, 191, 203, 203, 206, 206, 220, 220], "q = (1/2, 1/2, 1/2)": [74, 74, 79, 79, 84, 84, 91, 91, 94, 94, 105, 105, 118, 118, 139, 139, 145, 145, 155, 155, 163, 163, 169, 169, 178, 178, 185, 185, 188, 188, 197, 197, 205, 205, 223, 223], "q = (1/2, 0, 1/2)": [74, 74, 78, 78, 81, 81, 84, 84, 98, 98, 109, 109, 122, 122, 138, 138, 146, 146, 157, 157, 157, 157, 169, 169, 177, 177, 186, 186, 191, 191, 199, 199, 203, 203, 223, 223]}, "dispersion_cm-1": {"(ζ, 0, 0)": {"ζ = 0": [0, 0, 0, 65, 66, 74, 78, 79, 86, 89, 105, 108, 123, 127, 133, 135, 150, 151, 157, 158, 162, 165, 167, 176, 178, 181, 183, 184, 187, 190, 195, 204, 204, 219, 228, 235], "ζ = 1/4*": [40, 41, 67, 70, 75, 77, 79, 80, 83, 91, 98, 100, 118, 125, 143, 145, 146, 152, 154, 157, 163, 167, 168, 173, 178, 180, 184, 186, 187, 189, 197, 204, 204, 217, 223, 229], "ζ = 1/2": [67, 67, 74, 74, 77, 77, 80, 80, 82, 82, 103, 103, 122, 122, 143, 143, 145, 145, 151, 151, 169, 169, 175, 175, 181, 181, 186, 186, 190, 190, 203, 203, 207, 207, 219, 219]}, "(0, ζ, 0)": {"ζ = 0": [0, 0, 0, 66, 66, 74, 78, 79, 86, 90, 105, 108, 123, 129, 133, 135, 150, 151, 157, 158, 165, 166, 167, 177, 178, 178, 181, 187, 188, 192, 195, 195, 204, 204, 228, 248], "ζ = 1/4*": [20, 21, 38, 57, 60, 75, 77, 81, 90, 91, 99, 102, 124, 128, 134, 138, 150, 152, 156, 158, 162, 165, 173, 176, 176, 179, 181, 185, 188, 192, 195, 196, 204, 205, 228, 248], "ζ = 1/2": [37, 39, 43, 44, 67, 75, 75, 81, 88, 91, 94, 95, 126, 127, 137, 141, 147, 154, 154, 160, 162, 163, 170, 175, 175, 179, 183, 184, 188, 193, 194, 196, 204, 205, 228, 248]}, "(0, 0, ζ)": {"ζ = 0": [0, 0, 0, 65, 66, 74, 78, 79, 86, 89, 105, 108, 124, 127, 133, 135, 151, 151, 157, 158, 162, 165, 167, 176, 177, 178, 181, 184, 190, 192, 195, 195, 204, 221, 231, 235], "ζ = 1/4*": [28, 28, 55, 65, 71, 75, 78, 80, 82, 94, 108, 110, 125, 127, 135, 137, 146, 153, 156, 157, 159, 160, 166, 175, 175, 176, 178, 180, 191, 194, 195, 195, 209, 218, 232, 234], "ζ = 1/2": [51, 51, 52, 52, 79, 79, 80, 80, 99, 99, 112, 112, 126, 126, 139, 139, 141, 141, 152, 152, 159, 159, 170, 170, 172, 172, 179, 179, 194, 194, 195, 195, 214, 214, 233, 233]}}, "density_of_states": {"bin_width_cm-1": 20, "percent_of_modes": [0, 1, 3, 12, 12, 6, 7, 16, 15, 15, 8, 5, 0]}, "mean_frequency_cm-1": 142, "mean_frequency_by_element_cm-1": {"Y": 158, "Nb": 171, "Rh": 156, "Bi": 106}, "debye_temperature_of_the_mean_frequency_K": 273, "widest_gap_cm-1": 0, "zero_point_energy_meV_per_atom": 26.4, "vibrational_free_energy_meV_per_atom": {"50 K": 26, "100 K": 21, "200 K": -1, "298 K": -34, "600 K": -179, "1000 K": -431}, "vibrational_entropy_J_per_K_mol_atoms": {"50 K": 4.2, "100 K": 13.4, "200 K": 27.6, "298 K": 36.9, "600 K": 54.0, "1000 K": 66.6}, "isochoric_heat_capacity_J_per_K_mol_atoms": {"50 K": 8.6, "100 K": 17.6, "200 K": 22.7, "298 K": 23.9, "600 K": 24.7, "1000 K": 24.8}, "isochoric_specific_heat_at_298_K_J_per_g_K": 0.178, "mean_on_site_force_constant_N_per_m": {"Y": 138, "Nb": 171, "Rh": 161, "Bi": 162}, "rms_displacement_along_one_axis_at_298_K_Å": {"Y": 0.073, "Nb": 0.069, "Rh": 0.074, "Bi": 0.072}, "rms_displacement_along_one_axis_at_0_K_Å": {"Y": 0.037, "Nb": 0.035, "Rh": 0.035, "Bi": 0.03}, "rms_displacement_by_axis_at_298_K_Å": {"Y": {"a": 0.072, "b": 0.076, "c": 0.072}, "Nb": {"a": 0.071, "b": 0.067, "c": 0.068}, "Rh": {"a": 0.073, "b": 0.074, "c": 0.073}, "Bi": {"a": 0.072, "b": 0.074, "c": 0.071}}}, "ground_state": {"method": "r²SCAN", "program": "dft", "energy_above_hull_meV_per_atom": 0, "magnetic_order": "none"}, "notes_on_the_results": {"notes": ["The zone's boundary is listed only where a wave doubles the cell. The softest mode there has 54% of its kinetic energy on Bi, 26% on Rh and 15% on Nb, and moves the atoms mostly along c.", "The spectrum has no gap wider than 6 cm⁻¹.", "The remaining notes are on the crystal's structure and ground state.", "Spin–orbit coupling narrows the gap in r²SCAN little, if at all. In our tests on such compounds of Pb, Bi or Po, that gap was typically 20 to 30% narrower than HSE06's, which may itself be too wide."]}, "run_times": {"this_property": ["r²SCAN single point (12 atoms, 256 k-points): 72 s on 4 vCPUs (Intel Xeon).", "r²SCAN single point, 96 runs: from 16 s (12 atoms, 256 k-points) to 2.9 min (24 atoms, 128 k-points) on 16 vCPUs, summing to 2.1 h.", "r²SCAN DFPT permittivity and Born charges with their ground state (12 atoms, 96 k-points, further k-points of its own for the field's response): 2.2 min on 16 vCPUs (Intel Xeon).", "phonopy, phonon spectrum and thermal properties from given force constants (12 atoms): 3 s on 4 vCPUs (AMD EPYC).", "phonopy, phonon density of states from given force constants (12 atoms): 2 s on 4 vCPUs (AMD EPYC).", "phonopy, phonon dispersion from given force constants (12 atoms): 2 s on 4 vCPUs (AMD EPYC).", "Together these used 34 vCPU-hours."]}}